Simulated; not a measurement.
{"formula": "Cu3TaSe4", "space_group": "P-43m", "property": "electronic permittivity and Born charges", "method": {"name": "HSE06 perturbation theory, with the ions held, on the structure from r²SCAN", "program": "dft", "known_error": "In our tests of HSE06 on 19 crystals without moments, the electronic permittivity was typically 2% from the measured one, and at worst 35% too low."}, "notes": ["The indices and the reflectance, at normal incidence, hold well below the gap and above the vibrations, and the polarisability is by Clausius and Mossotti's relation.", "Tensors have x along a and y in the plane of a and b, and a Born tensor is that of the atom at its site's listed position, with a row for each direction of the field.", "The structure's stability wasn't tested in HSE06.", "The values leave out spin–orbit coupling.", "The remaining notes are on the crystal's structure and ground state.", "r²SCAN puts Cu's and Ag's filled d levels too high, so such a compound's gap is typically 0.6 to 1.1 eV too narrow, and can close."], "structure": {"cell": {"a": 5.668}, "sites": [["Cu", "3c", 0, 0.5, 0.5], ["Ta", "1b", 0.5, 0.5, 0.5], ["Se", "4e", 0.2512, 0.2512, 0.2512]], "relaxed_in": "r²SCAN", "starting_structure": "a calculated one from the Materials Project"}, "values": {"electronic_permittivity": 5.94, "refractive_index": 2.44, "principal_refractive_indices": [2.438, 2.438, 2.438], "birefringence": 0.0, "reflectance_below_the_gap": 0.175, "electronic_polarisability_Å3_per_formula_unit": 27.0, "electronic_permittivity_tensor": [[5.94, 0, 0], [0, 5.94, 0], [0, 0, 5.94]], "born_charges_e": [{"site": "Cu", "mean": 0.26, "tensor": [[0.15, 0, 0], [0, 0.31, 0], [0, 0, 0.31]]}, {"site": "Ta", "mean": 1.93}, {"site": "Se", "mean": -0.68, "tensor": [[-0.68, -0.45, -0.45], [-0.45, -0.68, -0.45], [-0.45, -0.45, -0.68]]}]}, "ground_state": {"method": "r²SCAN", "program": "dft", "energy_above_hull_meV_per_atom": 0, "magnetic_order": "none"}, "run_times": {"this_property": ["HSE06 single point (8 atoms, 3×3×3 k-mesh): 16 s on 16 vCPUs (AMD EPYC).", "HSE06 DFPT permittivity and Born charges with their ground state (8 atoms, 3×3×3 k-mesh, 8×8×8 k-mesh for the field's response in a reduced basis, 3×3×3 k-mesh for the exact exchange in that response): 5.8 min on 16 vCPUs (AMD EPYC).", "Together these used 96 vCPU-minutes."]}}